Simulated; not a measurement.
{"formula": "La2Pt3AuAl4", "space_group": "P-4m2", "property": "Bader charges", "method": {"name": "r²SCAN, with Bader's analysis of the density", "program": "our DFT code", "known_error": "In our tests on over 100 crystals, our DFT code's and VASP's mean charges of an element differed by 0.01 e in the median, and by about 0.3 e at most, in perchlorates, where our DFT code's match a calculation with all the electrons."}, "notes": ["Sites are numbered by element in the order of the structure's list, and are given only where an element's atoms differ by 0.05 e or more.", "A Bader charge is not an oxidation state: in a salt it's usually smaller, and in an alloy it also counts how the atoms share the space.", "Our own script averages the atoms' charges, and gives any maximum of the density on a bond between two like atoms of a non-metal or metalloid to those atoms.", "Electrons between the atoms, as in an electride, count as an atom's unless the density has a maximum there.", "The values leave out spin–orbit coupling."], "values": {"mean_charges_e": {"La": 1.62, "Pt": -2.83, "Au": -1.72, "Al": 1.74}, "charges_of_unlike_sites_e": {"Pt1": -2.03, "Pt2": -3.24}, "mean_basin_volumes_Å3": {"La": 21.4, "Pt": 32.5, "Au": 26.9, "Al": 7.8}}, "structure": {"cell": {"a": 4.393, "c": 10.293}, "sites": [["La", "2g", 0, 0.5, 0.2527], ["Pt", "1a", 0, 0, 0], ["Pt", "2g", 0, 0.5, 0.6289], ["Au", "1b", 0.5, 0.5, 0], ["Al", "1c", 0.5, 0.5, 0.5], ["Al", "1d", 0, 0, 0.5], ["Al", "2g", 0, 0.5, 0.8714]], "relaxed_in": "r²SCAN", "starting_structure": "a calculated one from the Alexandria database"}, "ground_state": {"method": "r²SCAN", "program": "our DFT code", "energy_above_hull_meV_per_atom": 15, "magnetic_order": "none"}, "run_times": {"this_property": ["Our DFT code, r²SCAN single point with Bader charges (10 atoms, 432 k-points): 39 s on 4 vCPUs (AMD EPYC)."]}}